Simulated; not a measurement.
{"formula": "TiCu", "space_group": "P4/nmm", "property": "phonon spectrum", "method": {"name": "harmonic phonons by finite displacements in r²SCAN", "program": "The DFT code for the forces and phonopy 4.13 for the interpolation, with our own scripts for the force constants and sums", "known_error": "In our tests on crystals that r²SCAN makes metals without moments, the entropy at 298 K was typically 2% from the measured one and at worst 13% too low (13 crystals), the highest optical frequency at Γ, without any longitudinal shift, typically 4% and at worst 14% (14), and the zone's boundary wasn't tested."}, "notes": ["The force constants are from frozen waves at 10 distinct wavevectors, on a superlattice that is at least 12 Å across.", "The electrons are smeared by 0.15 eV, which weakens any anomaly that comes from the Fermi surface.", "The sums over the modes are given whether or not the crystal survives to each temperature, and leave out anharmonicity, thermal expansion and the electrons' part.", "The k-points can move a metal's low modes far: in our tests a denser mesh raised one by half in one metal, and made a large imaginary one real in another.", "An instability that the Fermi surface causes between the calculated wavevectors could be missed, as could a weak one to a uniform strain.", "The Debye temperature is that of a Debye spectrum with the same mean frequency, and can lie far from the usual one, which rests on the sound waves.", "The dispersion's lines are in the reciprocal axes of the conventional cell, and run from Γ up to the wave that doubles the primitive cell. A point with * is interpolated, which is least sure for the lowest branches, and can make a real mode imaginary."], "caution": "The crystal's structure or ground state is in some doubt; see the notes after the results.", "structure": {"origin_choice": 2, "cell": {"a": 3.1, "c": 5.868}, "sites": [["Ti", "2c", 0.25, 0.25, 0.1459], ["Cu", "2c", 0.25, 0.25, 0.6092]], "relaxed_in": "r²SCAN", "starting_structure": "a measured one from the Crystallography Open Database"}, "values": {"has_imaginary_modes": false, "highest_frequency_cm-1": 318, "optical_frequencies_at_gamma_cm-1": [180, 180, 189, 193, 193, 223, 266, 266, 312], "frequencies_at_zone_boundary_cm-1": {"M": [55, 55, 167, 167, 176, 176, 239, 239, 250, 250, 285, 285], "A": [81, 81, 162, 162, 165, 165, 246, 246, 256, 256, 278, 278], "Z": [101, 101, 107, 107, 126, 165, 205, 212, 212, 268, 268, 318], "X": [109, 109, 165, 165, 177, 177, 199, 199, 221, 221, 301, 301], "R": [122, 122, 139, 139, 162, 162, 204, 204, 241, 241, 303, 303]}, "dispersion_cm-1": {"(ζ, 0, 0)": {"ζ = 0": [0, 0, 0, 180, 180, 189, 193, 193, 223, 266, 266, 312], "ζ = 1/8*": [51, 54, 69, 165, 169, 179, 193, 213, 227, 261, 274, 310], "ζ = 1/4*": [101, 101, 110, 139, 160, 176, 192, 227, 230, 247, 289, 303], "ζ = 3/8*": [110, 118, 141, 147, 172, 175, 191, 222, 224, 232, 299, 300], "ζ = 1/2": [109, 109, 165, 165, 177, 177, 199, 199, 221, 221, 301, 301]}, "(ζ, ζ, 0)": {"ζ = 0": [0, 0, 0, 180, 180, 189, 193, 193, 223, 266, 266, 312], "ζ = 1/8*": [43, 69, 112, 153, 158, 181, 201, 217, 223, 270, 272, 307], "ζ = 1/4": [60, 124, 129, 132, 180, 188, 194, 221, 237, 278, 280, 293], "ζ = 3/8*": [59, 99, 148, 160, 178, 186, 199, 235, 257, 273, 282, 283], "ζ = 1/2": [55, 55, 167, 167, 176, 176, 239, 239, 250, 250, 285, 285]}, "(0, 0, ζ)": {"ζ = 0": [0, 0, 0, 180, 180, 189, 193, 193, 223, 266, 266, 312], "ζ = 1/8*": [26, 26, 39, 170, 170, 188, 199, 199, 220, 266, 266, 313], "ζ = 1/4*": [52, 52, 76, 151, 151, 184, 206, 206, 213, 267, 267, 315], "ζ = 3/8*": [78, 78, 109, 129, 129, 174, 207, 210, 210, 268, 268, 317], "ζ = 1/2": [101, 101, 107, 107, 126, 165, 205, 212, 212, 268, 268, 318]}}, "density_of_states": {"bin_width_cm-1": 20, "percent_of_modes": [0, 0, 1, 3, 6, 7, 8, 9, 12, 6, 11, 8, 7, 6, 12, 4]}, "mean_frequency_cm-1": 193, "mean_frequency_by_element_cm-1": {"Ti": 232, "Cu": 155}, "debye_temperature_of_the_mean_frequency_K": 371, "widest_gap_cm-1": 0, "zero_point_energy_meV_per_atom": 35.9, "vibrational_free_energy_meV_per_atom": {"50 K": 36, "100 K": 33, "200 K": 18, "298 K": -8, "600 K": -129, "1000 K": -349}, "vibrational_entropy_J_per_K_mol_atoms": {"50 K": 1.9, "100 K": 8.3, "200 K": 20.7, "298 K": 29.5, "600 K": 46.2, "1000 K": 58.8}, "isochoric_heat_capacity_J_per_K_mol_atoms": {"50 K": 5.0, "100 K": 13.8, "200 K": 21.0, "298 K": 23.0, "600 K": 24.5, "1000 K": 24.8}, "isochoric_specific_heat_at_298_K_J_per_g_K": 0.414, "mean_on_site_force_constant_N_per_m": {"Ti": 162, "Cu": 99}, "rms_displacement_along_one_axis_at_298_K_Å": {"Ti": 0.07, "Cu": 0.086}, "rms_displacement_along_one_axis_at_0_K_Å": {"Ti": 0.041, "Cu": 0.044}, "rms_displacement_by_axis_at_298_K_Å": {"Ti": {"c": 0.069, "perpendicular to c": 0.07}, "Cu": {"c": 0.078, "perpendicular to c": 0.09}}}, "measured": ["Measured on Cu0.5Ti0.5 (alloy, amorphous): Debye temperature 326 K (calorimetric, melt-spun ribbon, from low-temperature T^3 term, pulse calorimetry)."], "ground_state": {"method": "r²SCAN", "program": "dft", "energy_above_hull_meV_per_atom": 0, "magnetic_order": "none"}, "notes_on_the_results": {"notes": ["The zone's boundary is listed only where a wave doubles the cell. The softest mode there has 89% of its kinetic energy on Cu and 11% on Ti, and moves the atoms mostly perpendicular to c. Cu moves furthest.", "The spectrum has no gap wider than 6 cm⁻¹.", "The remaining notes are on the crystal's structure and ground state.", "Learned potentials relaxed some other structures of this formula and put them higher, and DFT didn't calculate them, so one may still be lower."]}, "run_times": {"this_property": ["r²SCAN single point (4 atoms, 2,400 k-points): 8 s on 4 vCPUs (AMD EPYC).", "r²SCAN single point, 24 runs: from 13 s (4 atoms, 2,400 k-points) to 3.3 min (16 atoms, 600 k-points) on 16 vCPUs, summing to 35 min.", "phonopy, phonon spectrum and thermal properties from given force constants (4 atoms): 2 s on 4 vCPUs (Intel Xeon).", "phonopy, phonon density of states from given force constants (4 atoms): 2 s on 4 vCPUs (Intel Xeon).", "phonopy, phonon dispersion from given force constants (4 atoms): 2 s on 4 vCPUs (Intel Xeon).", "Together these used 9.3 vCPU-hours."]}}